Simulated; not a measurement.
{"formula": "Zr3Cu4Zn2", "space_group": "P-3m1", "property": "Bader charges", "method": {"name": "r²SCAN, with Bader's analysis of the density", "program": "our DFT code", "known_error": "In our tests on over 100 crystals, our DFT code's and VASP's mean charges of an element differed by 0.01 e in the median, and by about 0.3 e at most, in perchlorates, where our DFT code's match a calculation with all the electrons."}, "notes": ["Sites are numbered by element in the order of the structure's list, and are given only where an element's atoms differ by 0.05 e or more.", "A Bader charge is not an oxidation state: in a salt it's usually smaller, and in an alloy it also counts how the atoms share the space.", "Our own script averages the atoms' charges, and gives any maximum of the density on a bond between two like atoms of a non-metal or metalloid to those atoms.", "Electrons between the atoms, as in an electride, count as an atom's unless the density has a maximum there."], "values": {"mean_charges_e": {"Zr": 1.34, "Cu": -0.83, "Zn": -0.34}, "charges_of_unlike_sites_e": {"Zr1": 1.53, "Zr2": 1.25, "Cu1": -0.94, "Cu2": -0.73}, "mean_basin_volumes_Å3": {"Zr": 14.9, "Cu": 16.3, "Zn": 15.8}}, "structure": {"cell": {"a": 4.471, "c": 8.165}, "sites": [["Zr", "1a", 0, 0, 0], ["Zr", "2d", "1/3", "2/3", 0.3995], ["Cu", "2c", 0, 0, 0.345], ["Cu", "2d", "1/3", "2/3", 0.0743], ["Zn", "2d", "1/3", "2/3", 0.7711]], "relaxed_in": "r²SCAN", "starting_structure": "a calculated one from the Alexandria database"}, "ground_state": {"method": "r²SCAN", "program": "our DFT code", "energy_above_hull_meV_per_atom": 84, "magnetic_order": "none"}, "notes_on_the_results": {"notes": ["The remaining notes are on the crystal's structure and ground state.", "Another structure of this formula, one from Alexandria in space group Cccm, lies 46 meV per atom below the crystal."]}, "run_times": {"this_property": ["Our DFT code, r²SCAN single point with Bader charges (9 atoms, 726 k-points): 45 s on 4 vCPUs (Intel Xeon)."]}}